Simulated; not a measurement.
{"formula": "Rb2Ca2US6", "space_group": "C2/m", "property": "Bader charges", "method": {"name": "r²SCAN+rVV10, with Bader's analysis of the density", "program": "our DFT code", "known_error": "In our tests on over 100 crystals, our DFT code's and VASP's mean charges of an element differed by 0.01 e in the median, and by about 0.3 e at most, in perchlorates, where our DFT code's match a calculation with all the electrons."}, "notes": ["A Bader charge is not an oxidation state: in a salt it's usually smaller, and in an alloy it also counts how the atoms share the space.", "Our own script averages the atoms' charges, and gives any maximum of the density on a bond between two like atoms of a non-metal or metalloid to those atoms.", "The values leave out spin–orbit coupling.", "The remaining notes are on the crystal's structure and ground state.", "The gap in r²SCAN+rVV10 is typically 20 to 30% too narrow, by our tests.", "With spin–orbit coupling a gap in r²SCAN+rVV10 is usually too narrow, so it needn't be nearer the real one than the gap without."], "values": {"mean_charges_e": {"Rb": 0.82, "Ca": 1.51, "U": 2.21, "S": -1.15}, "mean_basin_volumes_Å3": {"Rb": 28.5, "Ca": 13.4, "U": 17.3, "S": 34.2}}, "structure": {"cell": {"a": 6.992, "b": 11.95, "c": 8.062, "beta": 107.68}, "sites": [["Rb", "4g", 0, 0.1753, 0], ["Ca", "4h", 0, 0.3343, 0.5], ["U", "2c", 0, 0, 0.5], ["S", "4i", 0.2361, 0, 0.3111], ["S", "8j", 0.2188, 0.1529, 0.6895]], "relaxed_in": "r²SCAN+rVV10", "starting_structure": "a calculated one from the Alexandria database"}, "ground_state": {"method": "r²SCAN+rVV10", "program": "our DFT code", "energy_above_hull_meV_per_atom": 45, "magnetic_order": "none"}, "notes_on_the_results": {"notes": ["The basins leave out 5% of the cell, where the density is under 0.001 electrons per bohr³."]}, "run_times": {"this_property": ["Our DFT code, r²SCAN+rVV10 single point with Bader charges (11 atoms, 135 k-points): 23 s on 16 vCPUs (Intel Xeon)."]}}